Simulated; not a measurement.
{"property": "capture of carriers at a defect's level", "host": "wurtzite AlN", "formula": "AlN", "space_group": "P6_3mc", "defect": "Si on a site of Al next to Zn on a site of Al", "symbol": "Si_Al–Zn_Al", "level": "(+1/0)", "series": ["Capture at the levels of Si_Al–Zn_Al in wurtzite AlN", "Capture at the (+1/0) level of Si_Al in wurtzite AlN, alone and with a neighbouring defect", "Capture at the (+1/0) level of Zn_Al in wurtzite AlN, alone and with a neighbouring defect"], "method": "Every value is calculated by DFT, and not measured, in our plane-wave PAW DFT code. Each is under its method's name: the screened hybrid HSE06; DD-r²SCAN, which is r²SCAN with a share of 1/ε∞ = 0.236 of unscreened exact exchange; the middle-range hybrid HISS; or plain r²SCAN, whose gap is too narrow. The cell has 160 sites, on r²SCAN's lattice, with one mean-value k-point and smooth cutoffs centred on 480 eV (HSE06 and HISS) and 510 eV (DD-r²SCAN and r²SCAN). Each charge's start came from a search of many sites, shapes and spins in r²SCAN and HSE06, on an earlier build. HSE06 relaxed those starts. To find two states that a downhill path joins, one charge's structure is then given the other charge and relaxed. Each method relaxed both states at those spins, and followed each along the line through the minima, with closed shells kept unpolarised. Lower electronic states were searched for at both minima's structures, and not at the other points. The points take a looser SCF tolerance than the default, which moved a test's energy by under 0.2 meV. Where the carrier leaves its orbital on the defect, the difference of the two curves is extended as a straight line. Levels have Kumagai and Oba's correction (Phys. Rev. B 89, 195205), and count from that method's own band edges. The ions beyond the cell are added, as a second vibration that a point charge displaces, to the relaxation energies, Huang–Rhys factors, light, barriers and cross-sections. Cross-sections follow Alkauskas, Yan and Van de Walle (Phys. Rev. B 90, 075202), on each method's anharmonic curves. All take HSE06's electron–phonon coupling with the bands within 26 meV of the edge, uncorrected for the cell's charge, and a point charge's Sommerfeld factor at HSE06's harmonic mean mass. That analysis is by our own code. There is no spin–orbit coupling, dispersion term, vibrational entropy or narrowing of the gap by vibrations.", "lab_check": {"result": "This kind missed most of the marks that were set before it was compared with measurements. Only its levels passed. The figures are HSE06's, mostly for Si, Ge and GaN, and no gate oxide or silicon nitride was checked.", "levels": "Passed in HSE06 and DD-r²SCAN, and missed in the other two. 55 of 57 were found, and missed by 0.13 eV on average (10% of the gap), and by up to 0.67. DD-r²SCAN's missed by 0.13, HISS's by 0.18 and r²SCAN's by 0.28. Differences within a host missed by 0.14 eV, which is 90% of their mean size, though those over 0.2 eV had the right sign in 93% of pairs. The only three in oxides (Ga₂O₃ and ZnO) were all about 0.4 eV too shallow (34 to 71% of their depth). HSE06's gaps of GaN and AlN are 8% too narrow, and the other hybrids' 5 to 16% too wide. Oxides' gaps may be further off.", "relaxation_energies": "Missed. 20 were too large by 0.17 eV on average (53% of the measured mean), as an offset and not a factor, and the other hybrids' were larger still. In GaN about 0.07 eV of that comes from how the measured ones are defined. Changes within a host were good to 28%, and those over 0.1 eV had the right sign in 96% of pairs. Ten phonon energies were 37% too low, largely as they leave out the ions beyond the cell.", "light": "Missed. All 16 energies were too low, by 0.45 eV on average (17%; DD-r²SCAN's missed by 12% and HISS's by 11%) and by up to 1.3 in ZnO, though changes over 0.2 eV within a host all had the right sign. Ten widths in GaN were within 11% on average, but their order was unreliable.", "cross_sections": "Missed badly. 30 of 44 got a value. The 16 that release under three times their relaxation energy were off by a median factor of 10, and by up to 10⁵. The other 14 were off by a median factor of about 6,000, and by up to 10¹⁰ or more, nearly all too low, as were all 7 at attractive centres.", "barriers": "Missed. The cross-sections' own had a value for only 11, which missed by 0.02 eV on average, or as much as their size. Of the 16 classical barriers on the curves, 8 were under 0.1 eV, and the rest were 0.12 to 2.3 eV. So a high barrier or a small cross-section here doesn't show that the real capture is slow."}, "known_error": "A random sample, of 69 levels of 25 defects, was repeated in HSE06 in a cell about twice as large, at one k-point. In gaps over 2 eV the levels moved by 0.3% of the gap on average, the relaxation energies by 1.5% of their mean and the barriers by 5% of theirs. In narrower gaps those were 1.3%, 7% and 27%, the last mostly in a few cases. Cross-sections typically moved under twofold, but at worst by over 10⁵ (in Ge). By the later, fuller set of those repeats, about one in nine distances between the minima, and one in seven Huang–Rhys factors, moved by 10% or more. Searching 26 crossings in all coordinates changed their barriers by about 20% of their mean, and lowered 5 by over 0.1 eV. In a small cell, VASP's HSE06 repeated 172 sums of the two relaxation energies to 0.3% of their mean in the wider gaps, and to 0.5% in the narrower. In one more it ended in another electronic state, and was 55% higher. A barrier that rests on an extended curve is rough. Searching 61 defects again, with three times the random moves, found a lower state at 7 of their 183 stable charges (4%).", "definitions": "Q is the mass-weighted distance along the straight line from the higher charge's minimum (x = 0) to the lower's (x = 1). A charge's relaxation energy is its energy at the other's structure above its own minimum. Its phonon energy is from the cell's curvature along Q about that minimum, and its Huang–Rhys factor counts the phonons in its relaxation. A barrier on the curves is the least classical energy at which the two states meet, with the carrier at its band's edge. Tunnelling or a crossing off the line can make a real activation energy far lower, and a repulsive centre's field adds to it. Marcus's is (released − λ)²/4λ, for the mean relaxation energy λ, where the two are within twofold. A capture is inverted if it releases more than the final charge's relaxation energy. Light's energies are vertical ones, between the level and that band's edge. They're given where they lie in the gap and both charges keep the carrier on the defect, and don't show that it glows. A width is at half height, for a Gaussian. It takes one vibration along the line for all those in the cell, and so is narrower than they would give wherever soft and stiff ones both take part. A cross-section is for direct capture by many phonons alone, into one final structure, and is the coefficient over √(3kT/m), with the density-of-states mass. It leaves out capture through excited or hydrogen-like states, other vibrations, Auger capture and light, so a real one can be far larger. The carrier is taken to be in its band, though many oxides trap holes by themselves. A host's atom between the sites, with an empty site beside it, has sometimes just swung aside by about 1 Å, with its bonds whole. A small v is a vacancy.", "band_gap_eV": {"HSE06": 5.59, "DD-r²SCAN": 6.65, "HISS": 6.62, "r²SCAN": 4.91}, "level_above_valence_band_eV": {"HSE06": 0.42, "DD-r²SCAN": 0.91, "HISS": 0.81, "r²SCAN": 0.08}, "distance_between_the_minima_u½Å": {"HSE06": 1.58, "DD-r²SCAN": 1.85, "HISS": 2.09, "r²SCAN": 1.07}, "longest_move_of_an_atom_Å": {"HSE06": 0.16, "DD-r²SCAN": 0.2, "HISS": 0.23, "r²SCAN": 0.1}, "part_of_each_relaxation_energy_from_ions_beyond_the_cell_eV": 0.2, "states": [{"charge": 1, "net_spin_μB": 1, "structure_in_HSE06": "One Si lies on a 4-fold site of Al, with 4 N at 1.74 to 1.79 Å. One Zn lies on a 4-fold site of Al, with 4 N at 1.95 to 2.22 Å. Those two atoms are 3.13 Å apart.", "relaxation_is_a_rough_one_from_an_extended_curve_in": "r²SCAN", "relaxation_energy_eV": {"HSE06": 0.57, "DD-r²SCAN": 0.68, "HISS": 0.78, "r²SCAN": 0.4}, "phonon_energy_meV": {"HSE06": 36, "DD-r²SCAN": 34, "HISS": 33, "r²SCAN": 40}, "Huang_Rhys_factor": {"HSE06": 12.0, "DD-r²SCAN": 16.0, "HISS": 19.0, "r²SCAN": 6.9}}, {"charge": 0, "net_spin_μB": 0, "structure_in_HSE06": "One Si lies on a 4-fold site of Al, with 4 N at 1.73 to 1.79 Å. One Zn lies on a 4-fold site of Al, with 4 N at 2.00 to 2.08 Å. Those two atoms are 3.13 Å apart.", "relaxation_energy_eV": {"HSE06": 0.75, "DD-r²SCAN": 0.9, "HISS": 1.02, "r²SCAN": 0.51}, "phonon_energy_meV": {"HSE06": 45, "DD-r²SCAN": 44, "HISS": 43, "r²SCAN": 49}, "Huang_Rhys_factor": {"HSE06": 14.0, "DD-r²SCAN": 18.0, "HISS": 21.0, "r²SCAN": 8.2}}], "electron_capture": {"reaction": "Si_Al–Zn_Al(+1) + e⁻ → Si_Al–Zn_Al(0)", "centre": "attractive", "energy_released_eV": {"HSE06": 5.17, "DD-r²SCAN": 5.73, "HISS": 5.81, "r²SCAN": 4.82}, "barrier_on_the_curves_eV": {"HSE06": "over 2.5", "DD-r²SCAN": "over 2.5", "HISS": "over 2.5", "r²SCAN": "over 2.5"}, "Marcus's_barrier_eV": {"HSE06": "over 2.5", "DD-r²SCAN": "over 2.5", "HISS": "over 2.5", "r²SCAN": "over 2.5"}, "emitted_light_eV": {"HSE06": 4.42, "DD-r²SCAN": 4.84, "HISS": 4.79, "r²SCAN": 4.31}, "its_width_at_0_K_eV": {"HSE06": 0.52, "DD-r²SCAN": 0.54, "HISS": 0.55, "r²SCAN": 0.47}, "absorbed_light_that_frees_the_carrier_eV": {"DD-r²SCAN": 6.42, "HISS": 6.59}, "doubts_on_the_cross_section": "In HSE06 the capture releases over three times its relaxation energy, where one vibration gives far too little, and other routes usually take over. An attractive centre often captures much faster through its hydrogen-like states.", "direct_multiphonon_cross_section_at_300_K_cm²": {"HSE06": "under 1e-24", "DD-r²SCAN": "under 1e-24", "HISS": "under 1e-24", "r²SCAN": "under 1e-24"}, "in_HSE06": {"coupling_eV_per_u½Å": 0.013, "coupling_taken_at": "Si_Al–Zn_Al(0)", "Sommerfeld_factor_at_300_K": 11.0}}, "hole_capture": {"reaction": "Si_Al–Zn_Al(0) + h⁺ → Si_Al–Zn_Al(+1)", "centre": "neutral", "energy_released_eV": {"HSE06": 0.42, "DD-r²SCAN": 0.91, "HISS": 0.81, "r²SCAN": 0.08}, "barrier_rests_on_an_extended_curve_in": "DD-r²SCAN", "barrier_on_the_curves_eV": {"HSE06": 0.01, "DD-r²SCAN": 0.03, "HISS": 0.0, "r²SCAN": 0.07}, "Marcus's_barrier_eV": {"HSE06": 0.02, "DD-r²SCAN": 0.0, "HISS": 0.0, "r²SCAN": 0.08}, "emitted_light_eV": {"DD-r²SCAN": 0.23}, "absorbed_light_that_frees_the_carrier_eV": {"HSE06": 1.17, "DD-r²SCAN": 1.81, "HISS": 1.82, "r²SCAN": 0.6}, "doubts_on_the_cross_section": "A value over 2.7e-14 cm² passes what s-wave scattering allows at 300 K, so it only shows that the capture is very fast.", "direct_multiphonon_cross_section_at_300_K_cm²": {"HSE06": 5.7e-14, "DD-r²SCAN": 5.7e-14, "HISS": 1.2e-13, "r²SCAN": 3.8e-15}, "its_range_among_the_hybrids_in_decades": 0.3, "in_HSE06": {"coupling_eV_per_u½Å": 0.093, "coupling_taken_at": "Si_Al–Zn_Al(+1)", "Sommerfeld_factor_at_300_K": 1.0, "coefficient_at_300_K_cm³_per_s": 5.3e-07, "cross_section_cm²": {"150 K": 8.7e-14, "450 K": 4.3e-14}, "its_activation_energy_near_300_K_eV": -0.02}}, "agreement_between_methods": {"the_level_lies": {"in the gap's lower half": "HSE06, DD-r²SCAN, HISS and r²SCAN"}, "the_lower_barrier_on_the_curves_is": {"the hole's": "HSE06, DD-r²SCAN, HISS and r²SCAN"}, "the_electron's_capture_is": {"inverted": "HSE06, DD-r²SCAN, HISS and r²SCAN"}, "the_hole's_capture_is": {"not inverted": "HSE06 and r²SCAN", "inverted": "DD-r²SCAN and HISS"}, "range_of_λ_among_the_hybrids_as_percent_of_its_mean": 31}, "atoms_in_HSE06": {"orbital_that_takes_the_carrier": "By Löwdin's projections at x = 0.5 and one k-point, which can make like atoms differ, it has 49% on N7 (mostly p), 8% on N6 (mostly p), 7% on N5 (mostly p) and 6% on Zn1 (mostly d), and 5% on the half of the atoms that is furthest from the defect.", "bonds_and_near_distances_that_change_most_Å_from_+1_to_0": ["N7–Zn1 2.218 → 2.020", "N1–Zn1 2.016 → 2.083", "N7–Al1 1.896 → 1.836", "Al2–N7 1.903 → 1.849", "N7–Al3 1.906 → 1.852", "N6–Zn1 1.953 → 2.002"], "columns": "atom | place at x = 0, in Å from the defect's middle | move to x = 1, in Å | moments at x = 0 and 1, in μB | Bader charges likewise", "nearest_atoms": ["Si1 | 0.78 1.36 0.07 | -0.01 -0.01 0.00 | 0.00 0.00 | 3.13 3.13", "Zn1 | -0.78 -1.36 -0.07 | 0.00 -0.02 0.16 | 0.07 0.00 | 1.12 1.11", "N1 | -0.69 0.61 -0.51 | 0.00 0.00 -0.02 | 0.03 0.00 | -2.29 -2.33", "N2 | 0.79 3.04 -0.49 | 0.00 0.00 0.00 | 0.00 0.00 | -2.46 -2.46", "N3 | 2.23 0.50 -0.49 | 0.00 0.00 0.00 | 0.00 0.00 | -2.46 -2.46", "N4 | 0.78 1.34 1.85 | -0.01 0.00 0.00 | 0.00 0.00 | -2.46 -2.46", "N5 | 0.87 -2.31 -0.53 | 0.00 0.00 -0.03 | 0.05 0.00 | -2.26 -2.32", "N6 | -2.42 -2.30 -0.53 | 0.00 0.00 -0.03 | 0.06 0.00 | -2.25 -2.31", "N7 | -0.78 -1.36 2.15 | 0.00 0.01 -0.03 | 0.54 0.00 | -1.87 -2.33", "Al1 | -0.79 0.49 2.55 | 0.00 -0.07 0.01 | 0.02 0.00 | 2.48 2.48", "Al2 | 0.82 -2.29 2.56 | -0.06 0.04 0.01 | 0.02 0.00 | 2.48 2.48", "Al3 | -2.39 -2.29 2.57 | 0.06 0.04 0.01 | 0.02 0.00 | 2.48 2.48"]}, "curves_in_HSE06": {"columns": "x | Q in u½Å | the cell's energy in eV above its own minimum, of Si_Al–Zn_Al(+1) | of Si_Al–Zn_Al(0). Brackets mark a point that the curve leaves out, as one charge's electrons are changing their state there or before it, and a dash one that wasn't obtained.", "points": ["-2.65 | -4.18 | 2.594 | 6.037", "-1.93 | -3.05 | 1.395 | 4.080", "-1.26 | -1.99 | 0.598 | 2.538", "-0.61 | -0.96 | 0.141 | 1.352", "0.00 | 0.00 | 0.000 | 0.549", "0.25 | 0.39 | 0.024 | 0.316", "0.50 | 0.79 | 0.094 | 0.144", "0.75 | 1.18 | 0.210 | 0.037", "1.00 | 1.58 | 0.366 | 0.000", "1.49 | 2.35 | (0.665) | 0.153", "1.96 | 3.09 | – | 0.622", "2.41 | 3.81 | – | 1.428", "2.85 | 4.50 | – | 2.637"]}, "repeats": {"HSE06_in_72_sites_at_one_k_point": {"level_above_valence_band_eV": 0.41, "distance_u½Å": 1.51, "relaxation_energies_eV": [0.61, 0.76], "barriers_eV": {"electron": "over 2.5", "hole": 0.02}, "sum_of_that_cell's_own_two_relaxation_energies_at_those_structures_eV": {"HSE06 in our DFT code": 0.85, "HSE06 in VASP 6.6.1, at 600 eV": 0.846, "the RPA on HSE06's orbitals, in our DFT code, for which one k-point is rough, above all in a narrow gap": 0.839}}, "HSE06_in_320_sites_at_one_k_point": {"level_above_valence_band_eV": 0.44, "distance_u½Å": 1.58, "relaxation_energies_eV": [0.55, 0.74], "barriers_eV": {"electron": "over 2.5", "hole": 0.01}, "cross_sections_at_300_K_cm²": {"electron": "under 1e-24", "hole": 6.3e-14}}}, "host_crystal": {"primitive_cell_Å": ["3.1071 0.0000 0.0000", "-1.5536 2.6908 0.0000", "0.0000 0.0000 4.9789"], "supercell_matrix": [[-4, 0, 0], [1, -2, 2], [2, 5, 0]], "nearest_image_Å": 12.4, "means_over_directions_in_r²SCAN": {"optical_permittivity": 4.24, "static_permittivity": 8.23, "mean_longitudinal_optical_phonon_meV": 113}, "masses_of_one_band_and_valley_in_HSE06": {"electron": {"density_of_states": 0.3, "harmonic_mean": 0.3}, "hole": {"density_of_states": 1.6, "harmonic_mean": 0.64}}}, "run_times": ["HSE06 relaxation and search for lower electronic states in our DFT code, 3 runs (160 atoms): 17 to 26 s each on one H100.", "HSE06 in our DFT code: both charges' relaxations, the points of both curves, and the searches for lower electronic states, 3 runs (72 to 320 atoms): 68 to 279 s each on one H100.", "HSE06 relaxation of the perfect supercell, and band edges in the primitive cell, in our DFT code, 3 runs (72 to 320 atoms): 11 to 24 s each on one H200.", "HSE06 electron–phonon couplings with the band edges in our DFT code, 2 runs (160 to 320 atoms): 88 to 257 s each on one H100.", "DD-r²SCAN in our DFT code: both charges' relaxations, the points of both curves, and the searches for lower electronic states (160 atoms): 147 s on one H100.", "DD-r²SCAN relaxation of the perfect supercell, and band edges in the primitive cell, in our DFT code (160 atoms): 17 s on one H200.", "HISS in our DFT code: both charges' relaxations, the points of both curves, and the searches for lower electronic states (160 atoms): 345 s on one H100.", "HISS relaxation of the perfect supercell, and band edges in the primitive cell, in our DFT code (160 atoms): 34 s on one H200.", "r²SCAN in our DFT code: both charges' relaxations, the points of both curves, and the searches for lower electronic states (160 atoms): 565 s on 32 vCPUs (AMD EPYC 9755).", "r²SCAN relaxation of the perfect supercell, and band edges in the primitive cell, in our DFT code (160 atoms): 12 s on one H200.", "two points in the RPA on HSE06's orbitals in our DFT code, in the small cell, 2 runs (72 atoms): 91 to 137 s each on one H100."]}